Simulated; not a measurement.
{"formula": "Tl2CdSnBr6", "space_group": "R3", "property": "effective masses", "method": {"name": "r²SCAN+rVV10 without spin–orbit coupling or phonons, as the bare bands' conductivity masses, averaged over each edge's carriers at 300 K", "program": "The DFT code and BoltzTraP2 26.3.1", "known_error": "In our tests against HSE06 with spin–orbit coupling, r²SCAN's mean masses were 8% off for the electrons of 12 semiconductors and 13% off for the holes of nine, which were mostly too light."}, "notes": ["A carrier's mass is the harmonic mean over directions.", "The distance to the next band is the least at one k-point, among the states within 0.1 eV of the edge.", "Spin–orbit coupling on its heavy atoms can change the masses markedly.", "Coordinates of k are in the reciprocal axes of the conventional cell.", "The remaining notes are on the crystal's structure and ground state.", "Without spin–orbit coupling, the gap in r²SCAN+rVV10 of a halide of Tl or Pb is typically about 10% too narrow."], "structure": {"cell": {"a": 7.866, "c": 18.792}, "sites": [["Tl", "3a", 0, 0, 0], ["Tl", "3a", 0, 0, 0.4986], ["Cd", "3a", 0, 0, 0.7261], ["Sn", "3a", 0, 0, 0.2266], ["Br", "9b", 0.0045, 0.417, 0.4688], ["Br", "9b", 0.0899, 0.7352, 0.3044]], "relaxed_in": "r²SCAN+rVV10", "starting_structure": "a calculated one from the Alexandria database"}, "values": {"electron_mass_mₑ": 0.4, "electron_masses_by_direction_mₑ": {"in the ab plane": 0.39, "along c": 0.4}, "electron_density_of_states_mass_mₑ": 0.82, "effective_density_of_conduction_states_at_300_K_per_cm3": 1.9e+19, "conduction_bottom_at": "zone-boundary point k = (0.5, 0, 0.5)", "distance_to_the_next_conduction_band_eV": 1.53, "hole_mass_mₑ": 0.92, "hole_masses_by_direction_mₑ": {"in the ab plane": 0.93, "along c": 0.92}, "hole_density_of_states_mass_mₑ": 2.7, "effective_density_of_valence_states_at_300_K_per_cm3": 1.1e+20, "valence_top_at": "zone-boundary point k = (0, 0.5, 1)", "distance_to_the_next_valence_band_eV": 0.95}, "ground_state": {"method": "r²SCAN+rVV10", "program": "dft", "energy_above_hull_meV_per_atom": 58, "magnetic_order": "none"}, "run_times": {"this_property": ["r²SCAN+rVV10 single point with band energies (10 atoms, 3×3×3 k-mesh, bands at 30 k-points): 12 s on 4 vCPUs (AMD EPYC).", "r²SCAN+rVV10 single point with band energies, 5 runs (10 atoms, 3×3×3 k-mesh): from 8 s (bands at 211 k-points) to 31 s (bands at 320 k-points) on 16 vCPUs, summing to 80 s.", "BoltzTraP2, band interpolation and Boltzmann transport (10 atoms, 2 bands, 540 irreducible k-points): 13 s on 4 vCPUs (AMD EPYC).", "Together these used 23 vCPU-minutes."]}}